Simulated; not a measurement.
{"formula": "PbS", "space_group": "Fm-3m", "property": "a dopant's or impurity's charge states, levels and formation energy", "of": {"defect": "interstitial Pt"}, "series": ["Guests between the atoms in PbS (Fm-3m)", "Pt between the atoms in different crystals"], "results": {"r²SCAN+rVV10": {"method": {"name": "r²SCAN+rVV10 supercell at one k-point, searched from several starting structures in PBEsol, corrected for its size, and set against HSE06's band edges, with the energies of the states that are stable or nearly so from a larger supercell of 128 atoms at four k-points", "program": "VASP 6.6.1 for the supercells and the alignment of the band edges, and our DFT code for the host's permittivities, gap in HSE06 and competing phases, with our own scripts for the search, the relaxations and the size correction", "known_error": "As it's run here, against 10 measured levels of interstitials (all in Si or Ge), this method was 0.08 eV off on average, or 7% of the gap (18% at worst), where guessing mid-gap is 27% off. Any that it didn't find in the gap (2) count as at its edge. That passed our mark. As it's run here, against 33 measured levels of 4d and 5d metals on a site (21 in Si or Ge), this method was 0.18 eV off on average, or 14% of the gap (35% at worst), and mostly too high, where guessing mid-gap is 26% off. Any that it didn't find in the gap (5) count as at its edge. That passed our mark. For impurities of all sorts it missed our pass mark in Ge, since it lacked over a fifth of the levels and it often mistook the change from one guest to another: 29 levels were 24% of the gap off on average, and mostly too high. The tests of the method as it's run here weren't blind: the calculation, and our rules for which values count, were refined after results on those cases had been seen, though nothing was fitted to them. Formation energies were checked only for 8 interstitial 3d metals in Si, and were 0.43 eV (16%) from measured ones on average, and mostly too low.", "formation_energies": "They are VASP's, all lowered by 0.01 eV, which is our DFT code's difference from it on single points at a charge of 0, each with its own elements. That is because VASP's PAW files here are lighter."}, "values": {"host_band_gap_in_HSE06_eV": 0.8, "stable_charges": [0], "further_charges_may_be_stable": true, "transition_levels": [], "formation_energy_with_fermi_level_at_valence_band_top_eV": {"+2": 1.72, "+1": 1.54, "0": 1.36}, "formation_energy_with_fermi_level_in_mid_gap_eV": 1.36, "growth_for_these_energies": {"favours_the_defect": "most", "chemical_potentials_from_elements_at_0_K_eV": {"Pt": -0.14}, "in_equilibrium_with": ["solid Pt₃Pb₂S₂ (structure by analogy)"]}}, "bader_charges": {"method": "Bader's partition of r²SCAN+rVV10's density in our DFT code, on VASP's structures and spins, in units of e. They are usually much smaller than formal charges.", "by_the_cell's_charge": {"0": {"guest": -0.31, "nearest_neighbours": [{"element": "Pb", "count": 2, "mean_charge": 0.96, "in_the_perfect_crystal": 1.06}, {"element": "S", "count": 2, "mean_charge": -0.88, "in_the_perfect_crystal": -1.06}]}}}, "second_code": {"method": "Our DFT code repeated the stable states in r²SCAN+rVV10 as single points on VASP's structures and spins, with its own PAW files and its own energies of the elements. It then searched each for a lower electronic state, with the spin free and the atoms held. The structures, the band edges, any change in a larger supercell and any hydrogen-like estimate are taken from the first calculation, so those aren't checked.", "formation_energy_from_the_elements_in_mid_gap": {"VASP_eV": 1.23, "dft_eV": 1.22, "difference_as_percent": -0.7}, "search_by_charge": {"0": "It found no state more than 0.05 eV lower."}}}, "HSE06": {"method": {"name": "HSE06 supercell at one k-point, with the atoms relaxed from where r²SCAN+rVV10 left them after a search in PBEsol, and corrected for its size, with r²SCAN+rVV10's changes of energy in a larger supercell of 128 atoms at four k-points", "program": "Our DFT code, after the semilocal runs in VASP 6.6.1, with our own scripts for the search, the relaxations and the size correction", "known_error": "As it's run here, against 9 measured levels of interstitials (all in Si or Ge), this method was 0.13 eV off on average, or 12% of the gap (28% at worst), where guessing mid-gap is 26% off. Any that it didn't find in the gap (2) count as at its edge. That missed our pass mark, since it lacked over a fifth of the levels. It gave no value for 1 more. As it's run here, against 33 measured levels of 4d and 5d metals on a site (21 in Si or Ge), this method was 0.12 eV off on average, or 10% of the gap (32% at worst), and mostly too high, where guessing mid-gap is 26% off. Any that it didn't find in the gap (6) count as at its edge. That passed our mark. For impurities of all sorts it missed our pass mark in Ge, since it lacked over a fifth of the levels and it often mistook the change from one guest to another: 30 levels were 24% of the gap off on average, and mostly too high. The tests of the method as it's run here weren't blind: the calculation, and our rules for which values count, were refined after results on those cases had been seen, though nothing was fitted to them."}, "values": {"host_band_gap_eV": 0.8, "stable_charges": [0], "further_charges_may_be_stable": true, "transition_levels": []}}, "DD-RSH-CAM": {"method": {"name": "DD-RSH-CAM supercell at one k-point, with the atoms relaxed from where r²SCAN+rVV10 left them after a search in PBEsol, and corrected for its size, with r²SCAN+rVV10's changes of energy in a larger supercell of 128 atoms at four k-points", "program": "Our DFT code, after the semilocal runs in VASP 6.6.1, with our own scripts for the search, the relaxations and the size correction", "known_error": "As it's run here, against 9 measured levels of interstitials (all in Si or Ge), this method was 0.23 eV off on average, or 20% of the gap (54% at worst), and mostly too high, where guessing mid-gap is 26% off. Any that it didn't find in the gap (2) count as at its edge. That missed our pass mark, since it lacked over a fifth of the levels. It gave no value for 1 more. As it's run here, against 31 measured levels of 4d and 5d metals on a site (21 in Si or Ge), this method was 0.17 eV off on average, or 13% of the gap (32% at worst), and mostly too high, where guessing mid-gap is 25% off. Any that it didn't find in the gap (6) count as at its edge. That passed our mark. It gave no value for 2 more. For impurities of all sorts it missed our pass mark in Ge, since it lacked over a fifth of the levels and it often mistook the change from one guest to another: 30 levels were 23% of the gap off on average, and mostly too high. The tests of the method as it's run here weren't blind: the calculation, and our rules for which values count, were refined after results on those cases had been seen, though nothing was fitted to them."}, "values": {"host_band_gap_eV": 0.59, "stable_charges": [0], "further_charges_may_be_stable": true, "transition_levels": []}}}, "agreement": "The functionals r²SCAN+rVV10, HSE06 and DD-RSH-CAM agree that this defect stays neutral, with no donor or acceptor level. Further charges may be stable in each. These results aren't independent: the hybrids start from r²SCAN+rVV10's structures and spins, or from each other's, and try no other charge, and r²SCAN+rVV10 takes HSE06's band edges.", "formation_energy_from_the_elements_in_mid_gap": {"about": "The guest comes from its element at 0 K, and any atom that it replaces returns to its own, so no compound limits their chemical potentials. The Fermi level is in the middle of HSE06's gap, and each method has its own lowest charge there. The elements have r²SCAN's structures and magnetic orders in each method, but for weak moments and moves worth under 0.05 eV, and any change that r²SCAN found in a larger supercell is added in each. Unless it's noted otherwise, the r²SCAN and rev-vdW-DF2 values are VASP's, shifted by our DFT code's difference from it on single points in r²SCAN. The HSE06 value comes from the same code and supercells as its levels, with no dispersion forces. The rev-vdW-DF2 value comes from single points in VASP on r²SCAN's structures and spins, at each charge within 0.5 eV of the lowest in r²SCAN. HSE06's and rev-vdW-DF2's formation energies haven't been checked against measurements. HSE06's value rests on elemental Pt, and a hybrid is poorly suited to a metal with partly filled d bands.", "r²SCAN+rVV10": {"program": "VASP, shifted towards our DFT code", "charge": 0, "energy_eV": 1.22}, "HSE06": {"program": "our DFT code", "charge": 0, "energy_eV": 0.96, "by_charge_with_fermi_level_at_valence_band_top_eV": {"0": 0.96}}, "rev-vdW-DF2": {"program": "VASP, shifted towards our DFT code", "charge": 0, "energy_eV": 1.35}, "agreement": {"on_the_sign": "they agree", "spread_eV": 0.39, "spread_as_percent_of_the_mean_size": 33}}, "explaining_quantities": {"about": "These are for the first supercell, and the charges that came out stable, except those whose energy is only an estimate. Each functional relaxes from the last one's structure, and stops once it's predicted to gain under 8 meV more (16 in r²SCAN, after its first step), so distances may be a few hundredths of an Å off its own minimum, or still the last one's. One k-point can split bonds that should be equal, by as much as 6% for a soft centre in a narrow gap, and so a splitting of that size doesn't show a real distortion. A guest's move off its site may be false too. Orbitals are Kohn–Sham ones at the supercell's one k-point, which misses the band edges, and count from that functional's own valence-band top with no correction for the cell's charge, so they aren't transition levels. The nearest atoms needn't all be bonded.", "host_band_edges_on_r²SCAN+rVV10's_structure_with_the_mean_potentials_aligned": {"r²SCAN+rVV10": {"valence_band_top_eV": 0.0, "conduction_band_bottom_eV": 0.6}, "HSE06": {"valence_band_top_eV": -0.15, "conduction_band_bottom_eV": 0.66}}, "host_static_permittivity_in_r²SCAN_principal_values": [217.1, 217.1, 217.1], "r²SCAN+rVV10": {"moments_and_shares": "within VASP's atomic spheres", "by_charge": {"0": {"nearest_atoms_Å": {"S": [2.31, 2.31], "Pb": [2.65, 2.65]}, "largest_move_of_a_host_atom_Å": 0.56, "the_cell's_moment_μB": 0, "highest_filled_orbital": {"eV": -0.38, "percent_on_the_guest": 2}, "lowest_empty_orbital": {"eV": 0.93, "percent_on_the_guest": 4}}}}, "HSE06": {"moments_and_shares": "Hirshfeld's and Voronoi's, in our DFT code", "by_charge": {"0": {"nearest_atoms_Å": {"S": [2.29, 2.29], "Pb": [2.65, 2.65]}, "largest_move_of_a_host_atom_Å": 0.55, "the_cell's_moment_μB": 0, "highest_filled_orbital": {"eV": -0.43, "percent_on_the_guest": 1}, "lowest_empty_orbital": {"eV": 1.17, "percent_on_the_guest": 1}}}}, "DD-RSH-CAM": {"moments_and_shares": "Hirshfeld's and Voronoi's, in our DFT code", "by_charge": {"0": {"nearest_atoms_Å": {"S": [2.29, 2.29], "Pb": [2.65, 2.65]}, "largest_move_of_a_host_atom_Å": 0.55, "the_cell's_moment_μB": 0, "highest_filled_orbital": {"eV": -0.47, "percent_on_the_guest": 1}, "lowest_empty_orbital": {"eV": 0.97, "percent_on_the_guest": 1}}}}}, "structure": {"host": {"relaxed_in": "r²SCAN+rVV10", "relaxed_by": "our DFT code", "cell": {"a": 5.942}, "sites": [["Pb", "4a", 0, 0, 0], ["S", "4b", 0.5, 0.5, 0.5]], "starting_structure": "a measured one from the Crystallography Open Database"}, "defect_in_r²SCAN+rVV10": {"supercell_vectors_Å": [[8.913, 0.0, -8.913], [0.0, 8.913, -8.913], [8.913, 8.913, 0.0]], "the_16_nearest_atoms_from_the_guest_by_charge_Å": {"0": [["S", -1.63, 0.06, 1.63], ["S", 1.63, 0.06, -1.63], ["Pb", 1.87, 0.14, 1.87], ["Pb", -1.88, 0.12, -1.87], ["Pb", -1.4, -2.81, 1.42], ["Pb", 1.43, -2.81, -1.41], ["Pb", -1.42, 2.97, 1.44], ["Pb", 1.45, 2.97, -1.43], ["S", 1.54, -2.97, 1.54], ["S", -1.54, -2.98, -1.55], ["S", 1.56, 3.05, 1.56], ["S", -1.55, 3.05, -1.57], ["Pb", -4.52, 0.07, 1.49], ["Pb", -1.49, 0.07, 4.52], ["Pb", 1.51, 0.08, -4.52], ["Pb", 4.53, 0.07, -1.5]]}}}, "notes": {"on all the methods": ["Charges from +4 to 0 were calculated, in a supercell of 54 atoms whose images lie 12.6 Å apart. There, at one mean-value k-point, away from Γ, VASP relaxed 86 defect structures with PBEsol, and then, with r²SCAN+rVV10, the best at each charge that the defect held. A relaxation stops, often at its first step in the second functional, once it is predicted to gain under 4 meV more in the first or 8 meV in the second (16 after its first step), and that gain is counted. One that runs out of steps may have up to 50 meV left. The size correction (after Kumagai and Oba) uses a static permittivity of over 200. Of the structures in PBEsol, 72 began from random places, at charges of +2, +1 and 0, and six of these came to no usable end. An earlier best structure at each such charge was also relaxed further in PBEsol, towards a tolerance of 0.2 meV. Where PBEsol left other forms near the best there, the lowest few were relaxed in r²SCAN+rVV10 too. That stage found no clearly lower state that is counted. Since the first supercell's size can decide between close structures, one more of them, at a charge of 0, was relaxed in r²SCAN+rVV10 in a larger one too. No clearly lower state came of that.", "Only its likeliest places and some random ones were calculated, so a lower one may have been missed.", "A guest that takes a host atom's site, and leaves that atom between the others, can count as this defect too, but the search often misses such forms. The values aren't compared with those of the two as separate defects, which may cost less.", "Only the nearest neighbours are listed, so longer bonds may be left out.", "Every value leaves out spin–orbit coupling, which in r²SCAN+rVV10 narrows the host's gap by 0.48 eV (82%). It is strong in the 5d shell of Pt, so any level or spin that involves that shell is less sure.", "The host was relaxed with its symmetry kept. On a coarser k-mesh that both codes took, VASP's gap with the supercell's PAW files differs from our DFT code's in HSE06 by +0.011 eV (+1.4%), and in DD-RSH-CAM by +0.051 eV (+8.7%). The conduction-band bottom is set by our DFT code's gap, so depths below it from VASP's cells would change by as much against VASP's own.", "DD-RSH-CAM's share of exact exchange comes from the electronic permittivity in r²SCAN, and wasn't made self-consistent. Fitted to the screening in the random-phase approximation on r²SCAN's bands, its inverse range is 1.22 Å⁻¹.", "Spin–orbit coupling closes the host's gap in r²SCAN, or nearly does, and may invert its bands, so that gap's change may understate how far the edges move.", "The search can still miss a lower structure. In 91 settled defects of a random sample, twelve further random starting structures at each charge that they held lowered the least energy at some Fermi level by over 0.1 eV in 11, in r²SCAN's first supercell. The median of those falls was 0.4 eV (17% of the gap), and the largest 1.9 eV. Counting unstable charges too, 27 of 424 states fell by over 0.1 eV. This record's search had one more round than was tested there, and how often that still misses a structure wasn't measured.", "To scale any error here, 0.1 eV is 12% of this crystal's gap in HSE06. The tests and other runs of ours that the methods' notes cite mostly used earlier builds of the programs."], "on r²SCAN+rVV10": ["Aligned by the mean electrostatic potential, HSE06's valence-band top lies 0.15 eV below r²SCAN+rVV10's, and its conduction-band bottom 0.06 eV above r²SCAN+rVV10's, whose gap is 0.60 eV with the supercell's settings. Unless it is said below, a deep level stays put while those edges move, so its depth changes by that edge's shift.", "With r²SCAN+rVV10, VASP also relaxed the states that are stable or nearly so in a larger supercell, of 128 atoms whose images lie 16.8 Å apart, and corrected them likewise. That changed their energies by +0.27 eV at +2, +0.10 eV at +1 and +0.13 eV at 0. In that cell they and the perfect crystal were last relaxed with four k-points in place of one, which by itself changed their energies by up to 0.05 eV, except that a state with a trapped or a widely spread carrier kept one, and takes that change from a state without it. The results include those changes, while the structures are the first cell's. Any other charge takes the change of the nearest one that was repeated. Counting from the valence-band top, the first cell alone gave no level in the gap. A still larger cell might move the formation energy by up to as much again, either way.", "The defect is neutral at every Fermi level, with no level in the gap. No positive state was found to be stable in the gap (though the crossing (+1/0) lies only 0.17 eV inside the valence band).", "At a charge of 0, it has 2 S at 2.31 Å and 2 Pb at 2.65 Å.", "From its element at 0 K, whatever else that would form, it costs 0.15 eV less.", "Where Pt has a partly filled d or f shell, its levels are less sure, since r²SCAN misplaces such a shell. No run was made at a negative charge, since the search stops where PBEsol shows no level of the defect's own for more electrons, so such a state isn't ruled out. No sure result came of the search for a distortion that traps an electron at a charge of +2, so a lower state at a charge of +1 may have been missed.", "At a charge of +2 and +1, where it isn't stable, the last carriers may be the band's own, which only so small a cell holds near the defect.", "The chemical potentials rest on energies at 0 K in r²SCAN+rVV10, by our DFT code, of the elements, the host and any competing phases, each relaxed within its symmetry and searched for lower magnetic states in small cells. Those phases were picked from lists of known and predicted crystals by earlier calculations and learned potentials' estimates, so one may have been missed. Unmeasured cells that seem to be only the host with a little of the guest weren't counted.", "The potentials depend on a compound of which our lists have no measured structure. If it isn't really so stable, the defect would usually cost less."], "on HSE06": ["Our DFT code then relaxed the perfect cell and three of the defect's structures in HSE06, on the same lattice but without dispersion forces. The perfect cell's atoms hardly moved. The valence-band top is the perfect cell's highest level, moved by HSE06's step from its k-point to the true top, and the gap of 0.8 eV is HSE06's by our DFT code.", "At each structure's end our DFT code searched for a lower electronic state, with the net spin free. The atoms were held in that search, so it can miss a state that is lower only once they have moved. For the states that count it found none more than 0.03 eV lower.", "With r²SCAN+rVV10, VASP also relaxed the states that are stable or nearly so in a larger supercell, of 128 atoms whose images lie 16.8 Å apart, and corrected them likewise. That changed their energies by +0.27 eV at +2, +0.10 eV at +1 and +0.13 eV at 0. In that cell they and the perfect crystal were last relaxed with four k-points in place of one, which by itself changed their energies by up to 0.05 eV, except that a state with a trapped or a widely spread carrier kept one, and takes that change from a state without it. HSE06 wasn't run in that cell, and its energies at those charges are given the same changes. Any other charge takes the change of the nearest one that was repeated.", "The defect is neutral at every Fermi level, with no level found in the gap. No positive state was found to be stable in the gap (though the crossing (+2/0) lies only 0.01 eV inside the valence band). No negative state was found to be stable in the gap.", "Counting from the valence-band top, the study from r²SCAN+rVV10's energies, in the same gap, has no level in the gap.", "At a charge of 0, it has 2 S at 2.29 Å and 2 Pb at 2.65 Å.", "The defect's own relaxation in HSE06 gained 0.04 eV at +2, 0.01 eV at +1 and 0.01 eV at 0.", "Where Pt has a partly filled d or f shell, its levels are less sure, since its starting structures and spins come from semilocal functionals, and a hybrid too can misplace such a shell. No run was made at a negative charge, since the search stops where PBEsol shows no level of the defect's own for more electrons, so such a state isn't ruled out. No sure result came of the search for a distortion that traps an electron at a charge of +2, so a lower state at a charge of +1 may have been missed."], "on DD-RSH-CAM": ["Our DFT code then relaxed the perfect cell and three of the defect's structures in DD-RSH-CAM, on the same lattice but without dispersion forces. The perfect cell's atoms hardly moved. The valence-band top is the perfect cell's highest level, moved by DD-RSH-CAM's step from its k-point to the true top, and the gap of 0.6 eV is DD-RSH-CAM's by our DFT code. DD-RSH-CAM's share of exact exchange falls from 100% at short range to 7% at long range, which is the inverse of the crystal's electronic permittivity, and is half way between at 0.4 Å.", "At each structure's end our DFT code searched for a lower electronic state, with the net spin free. The atoms were held in that search, so it can miss a state that is lower only once they have moved. For the states that count it found none more than 0.03 eV lower.", "With r²SCAN+rVV10, VASP also relaxed the states that are stable or nearly so in a larger supercell, of 128 atoms whose images lie 16.8 Å apart, and corrected them likewise. That changed their energies by +0.27 eV at +2, +0.10 eV at +1 and +0.13 eV at 0. In that cell they and the perfect crystal were last relaxed with four k-points in place of one, which by itself changed their energies by up to 0.05 eV, except that a state with a trapped or a widely spread carrier kept one, and takes that change from a state without it. DD-RSH-CAM wasn't run in that cell, and its energies at those charges are given the same changes. Any other charge takes the change of the nearest one that was repeated.", "The defect is neutral at every Fermi level, with no level found in the gap. No positive state was found to be stable in the gap (though the crossing (+1/0) lies only 0.09 eV inside the valence band). No negative state was found to be stable in the gap.", "Counting from the valence-band top, the study from r²SCAN+rVV10's energies, in HSE06's gap of 0.8 eV, has no level in the gap.", "At a charge of 0, it has 2 S at 2.29 Å and 2 Pb at 2.65 Å.", "The defect's own relaxation in DD-RSH-CAM gained 0.02 eV at +2, 0.01 eV at +1 and 0.01 eV at 0.", "Where Pt has a partly filled d or f shell, its levels are less sure, since its starting structures and spins come from semilocal functionals, and a hybrid too can misplace such a shell. No run was made at a negative charge, since the search stops where PBEsol shows no level of the defect's own for more electrons, so such a state isn't ruled out. No sure result came of the search for a distortion that traps an electron at a charge of +2, so a lower state at a charge of +1 may have been missed."]}, "run_times": ["HSE06 single point, with a search for lower states, in our DFT code (54 atoms): 217 s on 8 vCPUs (AMD EPYC).", "HSE06 relaxation, with a search for lower states, in our DFT code, 4 runs (54 to 55 atoms): 83 to 3,161 s each on 8 vCPUs (AMD EPYC, Intel Xeon).", "HSE06 band edges of the host in our DFT code (2 atoms): 6 s on 16 vCPUs (AMD EPYC).", "DD-RSH-CAM single point, with a search for lower states, in our DFT code (54 atoms): 267 s on 8 vCPUs (AMD EPYC).", "DD-RSH-CAM relaxation, with a search for lower states, in our DFT code, 4 runs (54 to 55 atoms): 235 to 850 s each on 8 vCPUs (AMD EPYC, Intel Xeon).", "DD-RSH-CAM band edges of the host in our DFT code (2 atoms): 12 s on 16 vCPUs (Intel Xeon).", "HSE06 single point of a reference in our DFT code (1 atoms): 9 s on 8 vCPUs (AMD EPYC).", "r²SCAN+rVV10 single point, with a search for lower states, in our DFT code, 2 runs (54 to 55 atoms): 73 to 134 s each on 8 vCPUs (AMD EPYC, Intel Xeon).", "r²SCAN+rVV10 single point of a reference in our DFT code (1 atoms): 4 s on 8 vCPUs (AMD EPYC)."]}